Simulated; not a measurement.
{"formula": "Y10Sb3Te3", "space_group": "P-62m", "property": "Bader charges", "method": {"name": "r²SCAN+rVV10, with Bader's analysis of the density", "program": "our DFT code", "known_error": "In our tests on over 100 crystals, our DFT code's and VASP's mean charges of an element differed by 0.01 e in the median, and by about 0.3 e at most, in perchlorates, where our DFT code's match a calculation with all the electrons."}, "notes": ["Sites are numbered by element in the order of the structure's list, and are given only where an element's atoms differ by 0.05 e or more.", "A Bader charge is not an oxidation state: in a salt it's usually smaller, and in an alloy it also counts how the atoms share the space.", "Our own script averages the atoms' charges, and gives any maximum of the density on a bond between two like atoms of a non-metal or metalloid to those atoms.", "Electrons between the atoms, as in an electride, count as an atom's unless the density has a maximum there.", "The values leave out spin–orbit coupling."], "caution": "The crystal's structure or ground state is in some doubt; see the notes after the results.", "values": {"mean_charges_e": {"Y": 1.19, "Sb": -2.15, "Te": -1.82}, "charges_of_unlike_sites_e": {"Y1": 1.29, "Y2": 1.17, "Y3": 1.14}, "mean_basin_volumes_Å3": {"Y": 20.4, "Sb": 39.3, "Te": 37.5}}, "structure": {"cell": {"a": 8.997, "c": 6.191}, "sites": [["Y", "3f", 0.252, 0, 0], ["Y", "3g", 0.7473, 0, 0.5], ["Y", "4h", "1/3", "2/3", 0.2491], ["Sb", "3f", 0.6144, 0, 0], ["Te", "3g", 0.3843, 0, 0.5]], "relaxed_in": "r²SCAN+rVV10", "starting_structure": "a calculated one from the Alexandria database"}, "ground_state": {"method": "r²SCAN+rVV10", "program": "our DFT code", "energy_above_hull_meV_per_atom": 39, "magnetic_order": "antiferromagnetic"}, "notes_on_the_results": {"notes": ["The remaining notes are on the crystal's structure and ground state.", "DFT often gives a metal weak moments that the real one lacks, so this one's may not be real."]}, "run_times": {"this_property": ["Our DFT code, r²SCAN+rVV10 single point with Bader charges (32 atoms, 144 k-points, spin-polarised): 3.1 min on 16 vCPUs (AMD EPYC)."]}}